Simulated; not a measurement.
{"formula": "Rb6CaCl8", "space_group": "R-3", "property": "band gap", "method": {"name": "HSE06, without phonons or spin–orbit coupling, but for the values that name the coupling", "program": "dft"}, "notes": ["Coordinates of k are in the reciprocal axes of the conventional cell."], "values": {"band_gap_eV": 6.22, "gap_type": "indirect, but nearly direct", "valence_top_at": "zone-boundary point k = (0, 0, 1.5)", "conduction_bottom_at": "Γ", "least_direct_gap_eV": 6.23, "least_direct_gap_at": "Γ", "band_gap_with_spin_orbit_eV": 6.17}, "structure": {"cell": {"a": 9.436, "c": 18.883}, "sites": [["Rb", "18f", 0.0177, 0.4086, 0.9183], ["Ca", "3a", 0, 0, 0], ["Cl", "6c", 0, 0, 0.3439], ["Cl", "18f", 0.0084, 0.2441, 0.0821]], "relaxed_in": "r²SCAN+rVV10", "starting_structure": "a calculated one from the Alexandria database"}, "ground_state": {"method": "r²SCAN+rVV10", "program": "dft", "energy_above_hull_meV_per_atom": 26, "band_gap_eV": 5.39, "magnetic_order": "none"}, "notes_on_the_results": {"notes": ["The gap with spin–orbit coupling is HSE06's, less the 0.05 eV that the coupling takes from the gap in r²SCAN on this structure."], "on_the_method": {"known_error": "In our tests on 19 halides to which it gave over 6 eV, HSE06 was 2 eV narrower than the measured gap on average."}}, "run_times": {"this_property": ["HSE06 single point with band energies (15 atoms, 16 k-points, bands at 2 k-points): 20 s on 16 vCPUs (Intel Xeon).", "r²SCAN single point, 2 runs (15 atoms): 11 s (3×3×3 k-mesh) and 23 s (80 k-points) on 4 vCPUs (Intel Xeon).", "r²SCAN single point with band energies (15 atoms, 3×3×3 k-mesh, bands at 43 k-points): 10 s on 16 vCPUs (Intel Xeon).", "r²SCAN single point with band energies (15 atoms, 3×3×3 k-mesh, bands at 21 k-points): 21 s on 4 vCPUs (Intel Xeon).", "r²SCAN+SOC single point with band energies (15 atoms, 3×3×3 k-mesh, with a search for the band edges over many further k-points): 19 s on 16 vCPUs (Intel Xeon).", "Together these used 17 vCPU-minutes.", "Of these, the runs added for a study of the band edges with spin–orbit coupling (methods run: r²SCAN, r²SCAN+SOC) used 11 vCPU-minutes.", "A calculation may also rest on runs that weren't added for it."]}}